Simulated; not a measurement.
{"formula": "Mg2CoSi2", "space_group": "C2/m", "property": "optical response and colour of a metal", "method": {"name": "r²SCAN", "program": "dft", "known_error": "In our tests on 21 metals, its reflectance near 633 nm missed the measured one by 4 percentage points in the median, but by 19 to 28 in copper, TiN and AuAl₂, and in an earlier test by 38 in VN."}, "notes": ["The spectrum is that of independent particles, without local fields or spin–orbit coupling. The free electrons' damping isn't calculated, but taken as 0.1 eV. The transitions between bands are smeared by 0.1 eV, and their lifetimes, which would smooth peaks and dips, are left out.", "A reflectance is a flat surface's at normal incidence, and the colour is that of its mirror reflection in daylight. They and ε are means over polarisations. The film is free-standing and has that mean ε, and the sunlight is AM1.5G. The sphere is far smaller than the wavelength, and a value for a range is a mean over photon energy. The dip is the lowest clear local minimum from 390 to 750 nm, and its place is only rough.", "The lowest plasmon is taken as the first energy at which ε₁ rises through zero with an ε₂ under 2, or under 5 if that zero is sharp. The strongest peak of energy loss can lie far higher. Over 8 eV ε₁ often grazes zero, so the plasmon can be many eV wide, and another zero could have counted. Its energy hasn't been tested against measurement.", "The remaining notes are on the crystal's structure and ground state.", "r²SCAN puts the magnetic metals Cr, Fe and Co too low in energy beside many of their compounds, so one that has been made can seem unstable, most of all where that element is among its competing phases."], "structure": {"cell": {"a": 9.628, "b": 3.959, "c": 9.311, "beta": 118.92}, "sites": [["Mg", "4i", 0.0027, 0, 0.1734], ["Mg", "4i", 0.1931, 0, 0.6048], ["Co", "4i", 0.2728, 0, 0.1269], ["Si", "4i", 0.355, 0, 0.9388], ["Si", "4i", 0.4973, 0, 0.6262]], "relaxed_in": "r²SCAN", "starting_structure": "a calculated one from the Alexandria database"}, "values": {"unscreened_plasma_energy_of_free_electrons_eV": 4.0, "least_unscreened_plasma_energy_over_polarisations_eV": 3.1, "polarisation_of_plasmon_and_onset": "in the direction in which the crystal conducts best", "lowest_plasmon_eV": 16.84, "interband_onset_eV": null, "reflectance_percent": {"450 nm": 50, "550 nm": 49, "633 nm": 47, "650 nm": 47}, "permittivity_at_633_nm": {"ε1": 4.9, "ε2": 16}, "dip_in_reflectance": {"wavelength_nm": 670, "reflectance_percent": 47}, "interband_ε2": {"0.5 eV": 47, "0.75 eV": 37, "1 eV": 31, "1.25 eV": 19, "1.5 eV": 19, "2 eV": 16, "3 eV": 16, "5 eV": 9.2}, "colour_CIELAB": {"L*": 75, "a*": -1, "b*": -2, "C*": 2}, "sunlight_absorbed_by_an_opaque_piece_percent": 46, "daylight_through_a_10_nm_film_percent": 25, "width_of_hyperbolic_range_eV": 0.0, "absorption_of_a_small_sphere_in_water_um2_per_um3": {"400 to 700 nm": 13, "700 to 1350 nm": 6.6}, "mean_interband_ε2_from_800_to_2500_nm": 29}, "ground_state": {"method": "r²SCAN", "program": "dft", "energy_above_hull_meV_per_atom": 75, "magnetic_order": "none"}, "notes_on_the_results": {"notes": ["The free electrons' plasma energy is 4.00 eV (4.9 along b, 3.8 at 48° from a and 3.1 at 19° from c). The plasmon is given for light polarised in the direction in which the crystal conducts best. That polarisation's ε₁ first rises through zero at 3.23 eV, but with an ε₂ of 11 that is too damped to count as a plasmon. The lowest zero that is sharp, or has little loss, is the plasmon at 16.84 eV.", "Up to 8 eV, the mean ε₂ of the transitions between bands has a local peak of 20 at 2.5 eV. For light polarised in the direction in which the crystal conducts best, the ε₂ of the transitions between bands is already over 1 at 0.3 eV, the lowest energy that is looked at, so no onset is given. A clear window, in which it stays under 1 just above the plasmon, is looked for only where the plasmon lies under 5 eV.", "At 633 nm, by axis, ε is −3.5 + 19i along b, 7.7 + 13i nearly perpendicular to the bc plane and 11 + 17i at 8° from c. Depending on the polarisation, the reflectance runs from 40 to 57%, a contrast of 17 points.", "The absorption of a small sphere of it in water has no strong, clear peak between 0.5 and 5 eV, but rises to 58 μm² per μm³ by 5 eV. The sphere's plasmon needs ε₁ near −3.5 and a small ε₂.", "From 1.12 eV to 3.69 eV, ε₁ is negative for one polarisation and positive for another, and that is the widest of several such stretches. But to count as hyperbolic it has to be larger in size than ε₂ in both, and no such range is 0.05 eV wide. Within that stretch it comes nearest at 1.28 eV, where ε is −6.4 + 16i perpendicular to the bc plane and 7.3 + 18i along c."]}, "run_times": {"this_property": ["r²SCAN single point with independent-particle optics (10 atoms, 432 k-points, 216-point k-mesh for the optics, 104 bands, k·p interpolation between the k-points): 31 s on 16 vCPUs (AMD EPYC)."]}}